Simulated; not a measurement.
{"formula": "TeO2", "space_group": "C2/c", "property": "infrared spectrum", "method": {"name": "r²SCAN+rVV10, from the harmonic vibrations at Γ and the Born charges, with the response to a field in r²SCAN", "program": "dft", "known_error": "In our tests of r²SCAN on 200 measured infrared and Raman lines of 41 crystals, half of the frequencies were within 1.6% and nine in ten within 7%, soft ones worst, but no intensity was compared with a measurement."}, "notes": ["By symmetry, the optical modes are 4Ag + 5Bg, seen in Raman spectra alone; and 3Au + 3Bu, seen in infrared spectra alone.", "Only a few kinds of bond are examined in naming a mode's motion, so it may also stretch others.", "The lines are at their harmonic, transverse frequencies. Stability away from Γ wasn't calculated. Intensities are areas, averaged over directions and for a mole of the formula as it's written. A relative one has the largest as 100, and is null where symmetry forbids the line. Brackets give the direction of the field that is absorbed. Only the main shares of the kinetic energy are given.", "The values leave out spin–orbit coupling.", "The remaining notes are on the crystal's structure and ground state.", "The gap in r²SCAN+rVV10 is typically 20 to 30% too narrow, by our tests."], "values": {"infrared_active_lines": 6, "strongest_line_cm-1": 342, "its_intensity_km_per_mol": 1110, "total_intensity_km_per_mol": 2498, "highest_polar_longitudinal_frequency_cm-1": 722, "lines": [{"frequency_cm-1": 116, "symmetry": "Bg", "relative_intensity": null, "raman_active": true, "kinetic_energy": "Te 98%"}, {"frequency_cm-1": 177, "symmetry": "Bu (⊥ b)", "relative_intensity": 13, "raman_active": false, "kinetic_energy": "O 90%"}, {"frequency_cm-1": 189, "symmetry": "Ag", "relative_intensity": null, "raman_active": true, "kinetic_energy": "O 81%, Te 19%"}, {"frequency_cm-1": 210, "symmetry": "Bg", "relative_intensity": null, "raman_active": true, "kinetic_energy": "O 90%"}, {"frequency_cm-1": 230, "symmetry": "Ag", "relative_intensity": null, "raman_active": true, "kinetic_energy": "Te 79%, O 21%"}, {"frequency_cm-1": 260, "symmetry": "Bg", "relative_intensity": null, "raman_active": true, "kinetic_energy": "Te 87%"}, {"frequency_cm-1": 337, "symmetry": "Au (∥ b)", "relative_intensity": 5, "raman_active": false, "kinetic_energy": "O 90%"}, {"frequency_cm-1": 342, "symmetry": "Bu (⊥ b)", "relative_intensity": 100, "raman_active": false, "kinetic_energy": "O 84%, Te 16%", "motion": "stretches Te–O"}, {"frequency_cm-1": 486, "symmetry": "Au (∥ b)", "relative_intensity": 7, "raman_active": false, "kinetic_energy": "O 98%", "motion": "stretches Te–O"}, {"frequency_cm-1": 509, "symmetry": "Ag", "relative_intensity": null, "raman_active": true, "kinetic_energy": "O 100%", "motion": "stretches Te–O"}, {"frequency_cm-1": 522, "symmetry": "Bg", "relative_intensity": null, "raman_active": true, "kinetic_energy": "O 99%", "motion": "stretches Te–O"}, {"frequency_cm-1": 543, "symmetry": "Bu (⊥ b)", "relative_intensity": 76, "raman_active": false, "kinetic_energy": "O 86%", "motion": "stretches Te–O"}, {"frequency_cm-1": 656, "symmetry": "Au (∥ b)", "relative_intensity": 24, "raman_active": false, "kinetic_energy": "O 92%", "motion": "stretches Te–O"}, {"frequency_cm-1": 661, "symmetry": "Bg", "relative_intensity": null, "raman_active": true, "kinetic_energy": "O 96%", "motion": "stretches Te–O"}, {"frequency_cm-1": 699, "symmetry": "Ag", "relative_intensity": null, "raman_active": true, "kinetic_energy": "O 97%", "motion": "stretches Te–O"}]}, "structure": {"cell": {"a": 7.236, "b": 4.925, "c": 5.256, "beta": 101}, "sites": [["Te", "4e", 0, 0.1785, 0.25], ["O", "8f", 0.1559, 0.0791, 0.6155]], "relaxed_in": "r²SCAN+rVV10", "starting_structure": "a calculated one from the Alexandria database"}, "ground_state": {"method": "r²SCAN+rVV10", "program": "dft", "energy_above_hull_meV_per_atom": 11, "magnetic_order": "none"}, "notes_on_the_results": {"notes": ["The Born charges, as means over directions and each element's atoms, are 4.22 for Te and −2.11 for O. A line's dipole needn't follow from the mean Born charges, since their principal values run from 3.01 to 5.60 for Te and from −3.19 to −0.75 for O.", "The remaining notes are on the crystal's structure and ground state.", "The crystal lies 11 meV per atom above another structure of this formula, a measured one (COD 1530871) in space group P4_32_12, whose strongest bonds, judged by their lengths, form a three-dimensional network."]}, "run_times": {"this_property": ["r²SCAN+rVV10 finite-difference Γ-point phonons with their ground state (6 atoms, 128 k-points): 23 s on 16 vCPUs (AMD EPYC).", "r²SCAN DFPT permittivity and Born charges with their ground state (6 atoms, 128 k-points, further k-points of its own for the field's response): 8 s on 16 vCPUs (AMD EPYC).", "Together these used 8.3 vCPU-minutes."]}}